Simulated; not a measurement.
{"formula": "LiNiPO4", "space_group": "Pnma", "property": "the electronic and static permittivities, Born charges and optical vibrations at Γ", "method": {"name": "the dielectric response, starting from the crystal as relaxed in B3LYP", "program": "our DFT code", "run_in": "B3LYP", "as_run": ["Our DFT code calculated the response to a field and the vibrations at Γ by perturbation theory in B3LYP, for the relaxed crystal, in its magnetic order. The force constants come from a coarser k-mesh than usual, on which soft polar vibrations come out too soft."], "by_quantity": ["birefringence: B3LYP, of the electrons alone, at long wavelengths; in size", "refractive index: B3LYP, of the electrons alone, at long wavelengths"], "in_general": "Perturbation theory gives the electronic permittivity and, except in most magnets, the Born charges. Where it can't take the ground state's functional, another stands in. Harmonic vibrations give the ions' part. Against measurements, r²SCAN's electronic permittivity was typically 5% off (HSE06's 2%), at worst 31% high or 66% low, and the top frequency 3%. Across 120 crystals, r²SCAN's static permittivity was typically 4% off below 20, and 21% above. Our DFT code gives the electrons' response and force constants. A repeat uses VASP. Our own scripts take slopes where runs give only forces or Berry phases, impose symmetry and sum rules, find the modes, and apply Gonze and Lee's formulas."}, "notes": ["Our DFT code calculated the response to a field and the vibrations at Γ by perturbation theory in B3LYP, for the relaxed crystal, in its magnetic order. The force constants come from a coarser k-mesh than usual, on which soft polar vibrations come out too soft."], "structure": {"cell": {"a": 10.14, "b": 5.911, "c": 4.711}, "sites": [["Li", "4a", 0, 0, 0], ["Ni", "4c", 0.2242, 0.25, 0.4834], ["P", "4c", 0.4057, 0.25, 0.9178], ["O", "4c", 0.0475, 0.25, 0.7003], ["O", "4c", 0.4003, 0.25, 0.2409], ["O", "8d", 0.1649, 0.5434, 0.2776]], "relaxed_in": "B3LYP", "starting_structure": "a measured one from the Crystallography Open Database"}, "values": {"electronic_permittivity": 3.02, "static_permittivity": 8.3, "refractive_index": 1.737, "birefringence": 0.025, "lowest_optical_vibration_at_Γ_in_cm⁻¹": 105, "highest_vibration_at_Γ_without_the_longitudinal_shift_in_cm⁻¹": 1135, "highest_vibration_at_Γ_with_the_longitudinal_shift_in_cm⁻¹": 1170}, "notes_on_the_results": {"notes": ["Electronic permittivity ε∞, with the ions held: 3.06 along a, 2.98 along b and 3.01 along c, with a mean of 3.02. Well below the gap and above the vibrations, the mean gives a refractive index of 1.737, and the birefringence is 0.025.", "Born charges in e, as means over directions: Li +1.12 (principal values +0.85, +1.18 and +1.34), Ni +2.25, P +3.50, O1 −1.72 (principal values −2.57, −1.35 and −1.24), O2 −1.68 (principal values −2.54, −1.35 and −1.16), O3 −1.74 (principal values −2.33, −1.73 and −1.16).", "Static permittivity, with the ions free and the cell held: 8.63 along a, 8.48 along b and 7.90 along c, with a mean of 8.34. Of the 5.32 that the ions add to the mean, 1.10 comes from the vibration at 232 cm⁻¹ (kinetic energy 59% Li, 22% O and 11% Ni), 0.50 from that at 170 cm⁻¹ (93% Li) and 0.44 from that at 349 cm⁻¹ (46% O and 46% Li). The polar vibrations' mean frequency, weighted by what each adds and taken over inverse squares, is 263 cm⁻¹.", "Optical vibrations at Γ, without the longitudinal shift, run from 105 to 1135 cm⁻¹, and number 81. The lowest one's kinetic energy is 53% Ni, 35% O and 12% P, and the highest one's 56% O and 42% P. With the field that a long polar wave brings, the highest frequency in any direction is 1170 cm⁻¹."]}, "run_times": {"this_calculation": ["Our DFT code, B3LYP DFPT Γ-point phonons with their ground state (28 atoms, 18 k-points, spin-polarised): 1.9 h on 32 vCPUs (Intel Xeon).", "Our DFT code, B3LYP single point (28 atoms, 18 k-points, spin-polarised): 53 s on 16 vCPUs (AMD EPYC).", "Our DFT code, B3LYP DFPT permittivity and Born charges with their ground state (28 atoms, 18 k-points, spin-polarised): 11 min on 32 vCPUs (Intel Xeon).", "Together these used 66 vCPU-hours."]}}